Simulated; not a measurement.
{"formula": "Sc2TiCu", "space_group": "P4/mmm", "property": "optical response and colour of a metal", "method": {"name": "r²SCAN", "program": "dft", "known_error": "In our tests on 21 metals, its reflectance near 633 nm missed the measured one by 4 percentage points in the median, but by 19 to 28 in copper, TiN and AuAl₂, and in an earlier test by 38 in VN."}, "notes": ["The spectrum is that of independent particles, without local fields or spin–orbit coupling. The free electrons' damping isn't calculated, but taken as 0.1 eV. The transitions between bands are smeared by 0.1 eV, and their lifetimes, which would smooth peaks and dips, are left out.", "A reflectance is a flat surface's at normal incidence, and the colour is that of its mirror reflection in daylight. They and ε are means over polarisations. The film is free-standing and has that mean ε, and the sunlight is AM1.5G. The sphere is far smaller than the wavelength, and a value for a range is a mean over photon energy.", "r²SCAN puts the filled d bands of Cu too high, so any transitions from them begin too low, in a true metal by some tenths of an eV. These are the figures of the magnetic order that is given, and can change much with that order. The plasma energy and colour can be far off if the moments are false.", "The lowest plasmon is taken as the first energy at which ε₁ rises through zero with an ε₂ under 2, or under 5 if that zero is sharp. The strongest peak of energy loss can lie far higher. Over 8 eV ε₁ often grazes zero, so the plasmon can be many eV wide, and another zero could have counted. Its energy hasn't been tested against measurement.", "The remaining notes are on the crystal's structure and ground state.", "r²SCAN can give a metal moments that are too large, or that the real one lacks, and can choose the wrong order."], "structure": {"cell": {"a": 3.162, "c": 7.662}, "sites": [["Sc", "2g", 0, 0, 0.2789], ["Ti", "1c", 0.5, 0.5, 0], ["Cu", "1d", 0.5, 0.5, 0.5]], "relaxed_in": "r²SCAN", "starting_structure": "a calculated one from the Alexandria database"}, "values": {"unscreened_plasma_energy_of_free_electrons_eV": 2.92, "least_unscreened_plasma_energy_over_polarisations_eV": 2.35, "polarisation_of_plasmon_and_onset": "across c", "lowest_plasmon_eV": 13.45, "interband_onset_eV": null, "reflectance_percent": {"450 nm": 46, "550 nm": 54, "633 nm": 56, "650 nm": 56}, "permittivity_at_633_nm": {"ε1": -3.5, "ε2": 18}, "interband_ε2": {"0.5 eV": 56, "0.75 eV": 31, "1 eV": 39, "1.25 eV": 38, "1.5 eV": 22, "2 eV": 18, "3 eV": 8.7, "5 eV": 5.7}, "plasmonic_quality_−ε1/ε2_at_633_nm": 0.19, "colour_CIELAB": {"L*": 79, "a*": -2, "b*": 8, "C*": 8}, "sunlight_absorbed_by_an_opaque_piece_percent": 42, "daylight_through_a_10_nm_film_percent": 29, "width_of_hyperbolic_range_eV": 0.0, "absorption_of_a_small_sphere_in_water_um2_per_um3": {"400 to 700 nm": 22, "700 to 1350 nm": 5.3}, "mean_interband_ε2_from_800_to_2500_nm": 36}, "ground_state": {"method": "r²SCAN", "program": "dft", "energy_above_hull_meV_per_atom": 98, "magnetic_order": "antiferromagnetic"}, "notes_on_the_results": {"notes": ["The free electrons' plasma energy is 2.92 eV (3.2 across c and 2.4 along c). The plasmon is given for light polarised across c, where the crystal conducts best. That polarisation's ε₁ first rises through zero at 0.75 eV, but with an ε₂ of 27 that is too damped to count as a plasmon. The lowest zero that is sharp, or has little loss, is the plasmon at 13.45 eV. By axis, the lowest plasmons are: none under 8 eV (a zero at 0.75 eV is too damped) across c and 7.43 eV (a zero at 0.21 eV is too damped) along c.", "Up to 8 eV, the mean ε₂ of the transitions between bands has local peaks of 45 at 1.1 eV, 10 at 3.7 eV and 6.6 at 6.3 eV. For light polarised across c, the ε₂ of the transitions between bands is already over 1 at 0.3 eV, the lowest energy that is looked at, so no onset is given. A clear window, in which it stays under 1 just above the plasmon, is looked for only where the plasmon lies under 5 eV.", "The absorption of a small sphere of it in water has no strong, clear peak between 0.5 and 5 eV, but rises to 87 μm² per μm³ by 5 eV. The sphere's plasmon needs ε₁ near −3.5 and a small ε₂.", "From 2.94 eV to 3.24 eV, ε₁ is negative for one polarisation and positive for another, and that is the widest of several such stretches. But to count as hyperbolic it has to be larger in size than ε₂ in both, and no such range is 0.05 eV wide. Within that stretch it comes nearest at 3.20 eV, where ε is 0.51 + 8.9i across c and −0.38 + 7.3i along c."]}, "run_times": {"this_property": ["r²SCAN single point with independent-particle optics (8 atoms, 576 k-points, 129 bands, k·p interpolation between the k-points, spin-polarised): 3.4 min on 4 vCPUs (Intel Xeon)."]}}